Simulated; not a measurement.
{"formula": "Mg4IrCu2", "space_group": "R-3m", "property": "plasma frequency and Fermi velocity", "method": {"name": "r²SCAN", "program": "The DFT code and BoltzTraP2 26.3.1", "known_error": "In our tests on 28 metals, its plasma frequencies missed the measured ones by 13% in the median and were mostly too high, most of all in the magnets Fe and FeSn, at 1.7 and 2.6 times the measured."}, "notes": ["BoltzTraP2 interpolated the bands from 512 irreducible k-points. The sums over the Fermi surface are at 300 K, without spin–orbit coupling. The plasma frequency is Drude's, unscreened. All electrons are taken to have one mean free path λ, which isn't calculated. Correlations that make electrons heavier are left out."], "structure": {"cell": {"a": 4.382, "c": 21.231}, "sites": [["Mg", "6c", 0, 0, 0.1273], ["Mg", "6c", 0, 0, 0.3786], ["Ir", "3a", 0, 0, 0], ["Cu", "6c", 0, 0, 0.2573]], "relaxed_in": "r²SCAN", "starting_structure": "a calculated one from the Alexandria database"}, "values": {"plasma_frequency_eV": 5.45, "rms_fermi_velocity_1e5_m_per_s": 6.88, "resistivity_times_mean_free_path_1e-16_ohm_m2": 11.8, "lowest_plasma_frequency_eV": 4.74, "highest_plasma_frequency_eV": 5.77, "resistivity_times_mean_free_path_along_best_axis_1e-16_ohm_m2": 10.8, "resistivity_times_mean_free_path_along_worst_axis_1e-16_ohm_m2": 14.4}, "ground_state": {"method": "r²SCAN", "program": "dft", "energy_above_hull_meV_per_atom": 99, "magnetic_order": "none"}, "notes_on_the_results": {"notes": ["The plasma frequency is 5.77 eV in the ab plane and 4.74 along c, with a root mean square of 5.45. On their own k-mesh, these sums have 0.40 states per eV and atom at the Fermi level.", "The resistivity times λ is 10.8 × 10⁻¹⁶ Ω m² in the ab plane and 14.4 along c, with a harmonic mean of 11.8."]}, "run_times": {"this_property": ["r²SCAN single point with band energies, 2 runs (7 atoms, 392 k-points): 14 s (bands at 88 k-points) and 26 s (bands at 213 k-points) on 4 vCPUs (Intel Xeon).", "r²SCAN single point with band energies, 3 runs (7 atoms, 392 k-points): from 5 s (bands at 512 k-points) to 12 s (bands at 320 k-points) on 16 vCPUs, summing to 28 s.", "BoltzTraP2, band interpolation and Boltzmann transport, 3 runs (7 atoms, 4 bands): from 8 s (512 irreducible k-points) to 10 s (88 irreducible k-points) on 4 vCPUs (AMD EPYC), summing to 27 s.", "Together these used 12 vCPU-minutes."]}}